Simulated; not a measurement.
{"formula": "RbMnScSe3", "space_group": "Cmcm", "property": "magnetic ground state among collinear orders", "method": {"name": "r²SCAN+rVV10", "program": "dft", "known_error": "On insulators without a U in our tests, it told rightly whether a magnet has a net moment or is an antiferromagnet in 124 of 135, missed measured ordered moments by 0.4 μB on average, and gave an order to 9 of 22 that really have none. Its competing phases and elements may have used any of our builds. Put on one zero, their energies agreed within 0.13 meV per atom in nine of ten, but about one magnetic run in fifty ended in another state."}, "notes": ["The moments are spins alone, and a site's is that within a sphere whose radius is about 0.4 of its atom's shortest bond.", "Without a U, the gap in r²SCAN+rVV10 of a compound with moments on an open d shell can be several times too narrow."], "caution": "Some of these results are doubtful; see the notes after them.", "values": {"magnetic_order": "antiferromagnetic", "kind_of_order_is_decided_in_this_method": true, "net_moment_μB_per_formula_unit": 0.0, "site_moments_μB": {"Mn": [4.04, -4.04]}, "list_of_orders": [{"order": "the ground state's order (spins opposed in all of the Mn–Mn pairs at 4.02 Å, none at 5.42 Å and half at 7.80 Å)", "energy_meV_per_magnetic_atom": -97}, {"order": "spins opposed in all of the Mn–Mn pairs at 4.02 Å, half at 5.42 Å and half at 7.80 Å", "energy_meV_per_magnetic_atom": -82}, {"order": "spins opposed in all of the Mn–Mn pairs at 4.02 Å, all at 5.42 Å and half at 7.80 Å", "energy_meV_per_magnetic_atom": -67}, {"order": "spins opposed in none of the Mn–Mn pairs at 4.02 Å, all at 5.42 Å and none at 7.80 Å", "energy_meV_per_magnetic_atom": -61}, {"order": "parallel spins", "energy_meV_per_magnetic_atom": 0}]}, "structure": {"cell": {"a": 3.991, "b": 15.102, "c": 10.528}, "sites": [["Rb", "4c", 0, 0.2566, 0.25], ["Mn", "4c", 0, 0.5393, 0.25], ["Sc", "4a", 0, 0, 0], ["Se", "4c", 0, 0.9403, 0.25], ["Se", "8f", 0, 0.3797, 0.548]], "relaxed_in": "r²SCAN+rVV10", "starting_structure": "a calculated one, made by putting other elements into a structure from the Materials Project or the Crystallography Open Database and relaxing it with the learned potential PET-OMat"}, "ground_state": {"method": "r²SCAN+rVV10", "program": "dft", "energy_above_hull_meV_per_atom": 8}, "notes_on_the_results": {"notes": ["By their coarse meshes of k-points, the list's energies can be several meV off.", "Spins are opposed in all of the Mn–Mn pairs at 3.99 Å and in none at 5.40 Å. The spins form alternating (110) layers, 3.9 Å apart.", "This is the lowest state found from nine collinear starts. The list's distances and energies, per Mn, are from rougher runs with fewer k-points, on the structure relaxed from parallel spins. With the two compared states relaxed and with the full k-points, this state lies 102 meV per Mn below parallel spins. The list leaves out further states, from −60 up."]}}